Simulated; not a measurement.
{"formula": "CdSiAs2", "space_group": "I-42d", "property": "phonon-limited carrier mobility", "of": {"carriers": "holes"}, "method": {"name": "An attempt at the iterated Boltzmann equation with all phonons and electron–phonon matrix elements in PBEsol at the structure given, dipoles and quadrupoles included, on bands that our own script fitted to HSE06's, with spin–orbit coupling in the bands but not in the permittivities", "program": "ABINIT 10.8.3, and our DFT code for HSE06's bands"}, "caution": "Some of these results are doubtful; see the notes after them.", "values": {"drift_mobility_300K_cm2_per_V_s": null}, "structure": {"cell": {"a": 5.918, "c": 10.934}, "sites": [["Cd", "4a", 0, 0, 0], ["Si", "4b", 0, 0, 0.5], ["As", "8d", 0.2905, 0.25, 0.125]], "relaxed_in": "r²SCAN", "starting_structure": "a calculated one from the Materials Project"}, "ground_state": {"method": "r²SCAN", "program": "our DFT code", "energy_above_hull_meV_per_atom": 0, "magnetic_order": "none"}, "notes_on_the_results": {"notes": ["No value is given, since our fit of PBEsol's bands to HSE06's misses some of HSE06's levels near the edge by too much. The valleys that are named are PBEsol's, so their places and number may be wrong, above all if it inverts the bands.", "The run's numbers follow all the same, and may be far off. Its mobility at 300 K came out at 570 cm²/(V s) as a mean over directions, with 400 in the basal plane and 910 along c.", "The holes lie in one valley at Γ. The band's next maximum is 0.39 eV further from the gap, in four valleys near k = (0.58, 0, 0) in the cell's reciprocal vectors. The valleys' places and number are PBEsol's.", "Averaged over the holes at 300 K, their conductivity mass is 0.32 mₑ as a mean over directions and their density-of-states mass 0.32 mₑ. The mobility and that conductivity mass imply that they lose their momentum every 100 fs.", "With PBEsol's gap widened by 0.89 eV, and without spin–orbit coupling, the electronic permittivity is 10.8 and the static one 13.3 as a mean over directions. The difference between their inverses, 0.017, and the polar phonons' energy set how strongly those of long wavelength scatter. The highest phonon has 50 meV. At shorter wavelengths the scattering keeps more of PBEsol's own screening.", "With a third as many wavevectors for the carriers, the mobility is 5% higher.", "PBEsol's direct gap at the edge is only 0.51 eV, so it mixes the valence and conduction states too much, which tends to make the mobility too high.", "The remaining notes are on the crystal's structure and ground state.", "At its size, the gap in r²SCAN is typically 20 to 40% too narrow, by our tests, and can be under half the real one."], "on_the_method": {"known_error": "It leaves out defects, dopants, polarons and two-phonon scattering, and our tests, in which ten mobilities came out 0.7 to 3.2 times those measured, had no run that failed a check, as this one did."}}, "run_times": {"this_property": ["ABINIT, PBEsol search for band valleys with its ground state (8 atoms, bands with spin–orbit coupling): 36 min on 32 vCPUs (AMD EPYC).", "ABINIT, PBEsol DFPT electron–phonon coupling with its ground state and iterative Boltzmann mobilities (8 atoms, 3×3×3 q-mesh, k-meshes up to 38×38×38 near the band edge, bands with spin–orbit coupling): 2.7 h on 60 vCPUs (AMD EPYC)."]}}